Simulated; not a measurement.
{"formula": "NiSO4·H2O", "space_group": "C2/c", "property": "the elastic constants, and the bulk, shear and Young's moduli", "method": {"name": "small strains, starting from the crystal as relaxed in vdW-DF-cx", "program": "VASP 6.6.1", "run_in": "vdW-DF-cx", "as_run": ["VASP strained the relaxed crystal, in vdW-DF-cx."], "by_quantity": ["bulk modulus: vdW-DF-cx, Hill's mean"], "in_general": "The cell is strained slightly along each independent direction, its atoms are relaxed, and the elastic constants are read from the stresses, in the ground state's own method and magnetic order. The moduli are Hill's means for a dense polycrystal at 0 K. They say how a perfect crystal gives at first, and nothing of when it yields or breaks. Our DFT code, VASP or ABINIT gives the forces and stresses, and our own scripts fit the constants to them. Outside our DFT code they also relax the atoms, and they correct VASP's stress for its cutoff."}, "notes": ["VASP strained the relaxed crystal, in vdW-DF-cx."], "structure": {"cell": {"a": 6.719, "b": 7.684, "c": 7.372, "beta": 117.07}, "sites": [["Ni", "4c", 0.25, 0.25, 0], ["H", "8f", 0.0903, 0.047, 0.7035], ["S", "4e", 0, 0.4118, 0.25], ["O", "4e", 0, 0.8762, 0.25], ["O", "8f", 0.0103, 0.3027, 0.0889], ["O", "8f", 0.2051, 0.4742, 0.8397]], "relaxed_in": "vdW-DF-cx", "starting_structure": "a measured one from the Crystallography Open Database"}, "values": {"bulk_modulus_in_GPa": 70, "shear_modulus_in_GPa": 34, "Young's_modulus_in_GPa": 87}, "notes_on_the_results": {"notes": ["Elastic constants in GPa (atoms relaxed under strains of about 1%, x along a and y in the plane of a and b): C₁₁ = 175, C₁₂ = 71.1, C₁₃ = 42.1, C₂₂ = 100, C₂₃ = 36.0, C₃₃ = 100, C₄₄ = 37.8, C₅₅ = 43.3, C₆₆ = 23.3, C₁₅ = −28.1, C₂₅ = −8.9, C₃₅ = −8.5, C₄₆ = 4.7.", "A polycrystal, by Hill's mean: bulk modulus 69.5 GPa, shear modulus 33.8 GPa, Young's modulus 87.2 GPa, Poisson's ratio 0.29."]}, "run_times": {"this_calculation": ["The learned potential PET-OMat, finite-difference Hessian to precondition DFT's relaxation, 9 runs (18 atoms): 11 to 14 s each on 4 vCPUs, summing to 1.9 min.", "VASP, vdW-DF-cx relaxation in a fixed cell for the elastic constants, 9 runs (18 atoms, 128 k-points, spin-polarised): from 5.1 min (2 steps) to 16 min (4 steps) on 32 vCPUs, summing to 88 min.", "Together these used 47 vCPU-hours."]}}